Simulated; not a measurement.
{"molecule": "Hf(CH2Ph)Cl3", "what": "How (benzyl)trichlorohafnium ionises, takes up an electron and breaks into ions, in the gas", "formula": "C7H7Cl3Hf", "ligands": {"CH2Ph": "benzyl"}, "about": "Each species is calculated as one molecule in vacuum, in its lowest form found. Molecules are chosen to fill series, and some have never been made.", "note": "Hf(CH2Ph)Cl3 has 1 further Hf–C contact at a bonding distance (2.53 Å).", "series": ["The ions of M(CH2Ph)Cl3, in the gas", "The ions of HfCl3X, in the gas", "Ions by the loss of CH2Ph from M(CH2Ph)Cl3, in the gas", "Ions by the loss of X from HfCl3X, in the gas", "Ions by the loss of Cl from M(CH2Ph)Cl3, in the gas", "Ions by the loss of Cl from HfCl3X, in the gas"], "method": {"program": "PySCF 2.15.1, with density fitting. Our own code converges most of its orbitals, by direct minimisation, moves the atoms, and does some of its sums in a faster order.", "structures": "Relaxed in ωB97X-D3(BJ) and def2-TZVP (def2-SVP on C and H past 12 atoms), with core potentials beyond Kr, and with diffuse s and p functions for an anion. Differences of its forces gave the harmonic vibrations. Hirshfeld's charges and spins rest on spherical, spin-restricted Hartree–Fock atoms in their ground configurations, with fractional fillings.", "search": "A neutral's shapes, conformers and spins were searched with the learned potential OrbMol-v2, and then with DFT. Each ion was relaxed in its likely spins, first in def2-SVP, from the neutral's structure, from forms that the potential proposed and, with up to 8 atoms, from stretched and bent ones. It's the lowest form that any start reached, even if its bonds changed. Other isomers weren't searched for, and may lie lower. For Hf(CH2Ph)Cl3⁻, a low form with other bonds that the search had passed over was then tried in ωB97M-V. Whatever its spin, such a further form is given only if, with the shared terms, it's over 0.05 eV below the first in ωB97M-V, and below it in another functional too.", "energies": "Differences of single points on those structures, with all electrons and scalar relativity (X2C), in x2c-TZVPPall with diffuse s, p and d functions (on H, x2c-TZVPall with a diffuse s). Each electronic state is the lowest found in ωB97X-D3(BJ), and the other methods start from it. Open shells are unrestricted, and so is a singlet where that was found to lower it. The main method is ωB97M-V, whose VV10 term is added after convergence, and B2GP-PLYP is a double hybrid. Each species has the spin that is lowest in ωB97M-V, unless all three other functionals put another lower. PBE0, and r²SCAN more so, tend to spread a hole or an extra electron too widely, which makes such ions too stable. An anion counts only if it holds its electron, in ωB97M-V and at its own structure, since the energy of one that doesn't depends on the basis.", "shared_terms": "Every method's value includes the same spin–orbit shift, from two-component X2C with Boettger's screening, in a split-valence basis, with 30% exact and 70% non-collinear Slater exchange, whose spin part is scaled where a transition metal's spin would otherwise change. In tests that scaling itself lowered a state by up to 0.14 eV (2% of an ionisation energy), and which states had it isn't recorded. The shift can also miss much of a degenerate level's lowering, which matters most in small radicals of heavy metals. Adiabatic values and thresholds are for 0 K, with the same unscaled zero-point energies. Vertical ones have none. An affinity is positive where the anion lies below the neutral.", "neutrals_whose_search_was_refined_in_PBE0-D3(BJ)_in_dft": ["Hf(CH2Ph)Cl3", "HfCl3", "CH2Ph"]}, "checks_against_measurements": ["On 24 measured vertical ionisation energies of transition metals' compounds (d⁰ and d¹⁰ halides and oxides, metallocenes and two carbonyls), ωB97M-V is off by a mean of 0.22 eV (2.3%), which passes the limit of 5% that was set beforehand, as do its trends. It had no case like this one, so this counts as unchecked.", "On 23 measured adiabatic ionisation energies of transition metals' compounds (small oxides, carbonyls, Cp compounds and three monofluorides), ωB97M-V is off by a mean of 0.22 eV (2.9%), which passes the limit of 5% that was set beforehand, as do its trends. It had no case like this one, so this counts as unchecked.", "On 36 measured adiabatic electron affinities of transition metals' compounds (mostly oxides and carbonyls, with only two halides), ωB97M-V is off by a mean of 0.20 eV (9.8%), which passes the limit of 12% that was set beforehand, as do its trends. It had no case like this one, so this counts as unchecked.", "On 14 measured vertical detachment energies (two thirds of them of metal halides' closed-shell anions), ωB97M-V is off by a mean of 0.13 eV (2.7%), but that is too few to judge. It gave no value for 1 more. Its mean signed error is -2.0%, and its largest is 0.22 eV. Its differences between related molecules are 17% off, and 5 of the 5 that are clearly not zero have the right sign. The other methods' mean errors are PBE0-D3(BJ) 11.1% on 14, r²SCAN-D4 15.0% on 14, B2GP-PLYP-D3(BJ) 5.4% on 14, CCSD(T) 1.2% on 14.", "On 16 measured thresholds of dissociative ionisation (of halomethanes, three hydrides and three carbonyls), ωB97M-V is off by a mean of 0.25 eV (2.1%), which passes the limit of 3% that was set beforehand, as do its trends. It had no case like this one, so this counts as unchecked.", "Vertical affinities and the other thresholds have no check of their own."], "check_of_the_search": "120 of these molecules, of up to 25 atoms, were drawn at random and calculated again from other starts, with twice the search. Of 63 main-group ones, 59 kept their ionisation energies and adiabatic affinity within 0.05 eV (about 0.5% of an ionisation energy), and in 1 a value changed by over 0.2 eV or only one search found the ion. Of 57 with a transition metal, 54 kept their ionisation energies and adiabatic affinity within 0.05 eV (about 0.5% of an ionisation energy), and in none a value changed by over 0.2 eV or only one search found the ion.", "check_in_a_second_code": "Psi4 1.11 repeated ωB97M-V's single points for 56 small molecules drawn at random, from its own first guess and with no search for the electronic state. Of 99 adiabatic ionisation energies and affinities, 88 agree within 0.02 eV (about 0.2% of an ionisation energy, or 1% of an affinity), and 9 differ by over 0.1 eV. In 8 of those Psi4's total energies are the higher, as they would be if it stopped in a higher state. The median difference is 0.3 meV. ", "doubts": ["Some of these results are doubtful; see the notes after them."], "ionisation": {"vertical_ionisation_energy": {"eV": {"ωB97M-V": 8.59, "PBE0-D3(BJ)": 8.44, "r²SCAN-D4": 8.34, "B2GP-PLYP-D3(BJ)": 8.58}, "agreement": "They agree on its sign, and span 0.25 eV (3% of ωB97M-V's).", "of_which_eV": {"spin–orbit": 0.0}}, "adiabatic_ionisation_energy": {"the_ion_is": "rearranged", "eV": {"ωB97M-V": 7.6, "PBE0-D3(BJ)": 7.55, "r²SCAN-D4": 7.47, "B2GP-PLYP-D3(BJ)": 7.65}, "agreement": "They agree on its sign, and span 0.18 eV (2% of ωB97M-V's).", "of_which_eV": {"zero-point": 0.0, "spin–orbit": 0.01}}, "the_ion's_relaxation_from_the_neutral's_structure_in_ωB97M-V_eV": -1.0, "the_orbital_that_is_emptied_in_ωB97M-V": {"percent_on": {"C 2p": 77, "Hf 5d": 11, "Cl 3p": 6}, "rms_radius_Å": 2.2, "without_that_electron_it_is_a": "doublet"}, "notes": ["Hf(CH2Ph)Cl3⁺ has 1 stretched or broken Hf–C bond (3.60 Å) and 4 new Hf–C contacts at a bonding distance (2.66, 2.67 Å).", "A spectrum is unlikely to show the adiabatic value, since that form is so unlike the neutral, and a barrier may lie between them.", "In the search's def2-SVP, the lowest form with the neutral's bonds is a doublet 0.4 eV higher, which may not be a minimum."]}, "attachment": {"vertical_electron_affinity": {"eV": {"ωB97M-V": 0.57, "PBE0-D3(BJ)": 0.69, "r²SCAN-D4": 0.72, "B2GP-PLYP-D3(BJ)": 0.53}, "agreement": "They agree on its sign, and span 0.19 eV (33% of ωB97M-V's).", "of_which_eV": {"spin–orbit": 0.02}}, "adiabatic_electron_affinity": {"the_ion_is": "rearranged", "eV": {"ωB97M-V": 1.02, "PBE0-D3(BJ)": 1.11, "r²SCAN-D4": 1.13, "B2GP-PLYP-D3(BJ)": 0.95}, "agreement": "They agree on its sign, and span 0.18 eV (18% of ωB97M-V's).", "of_which_eV": {"zero-point": 0.09, "spin–orbit": 0.01}}, "anion's_vertical_detachment_energy": {"the_ion_is": "rearranged", "eV": {"ωB97M-V": 1.66, "PBE0-D3(BJ)": 1.72, "r²SCAN-D4": 1.71, "B2GP-PLYP-D3(BJ)": 1.56}, "agreement": "They agree on its sign, and span 0.16 eV (10% of ωB97M-V's).", "of_which_eV": {"spin–orbit": 0.0}}, "the_ion's_relaxation_from_the_neutral's_structure_in_ωB97M-V_eV": -0.37, "the_extra_electron's_orbital_in_the_relaxed_anion_in_ωB97M-V": {"percent_on": {"C 2p": 51, "Hf 5d": 28, "Cl 3p": 6, "H 1s": 4, "beyond the free atoms' filled and partly filled shells": 9}, "rms_radius_Å": 2.3, "without_that_electron_it_is_a": "singlet"}, "notes": ["Hf(CH2Ph)Cl3⁻ has 1 new Hf–C contact at a bonding distance (2.39 Å).", "A spectrum is unlikely to show the adiabatic value, since that form is so unlike the neutral, and a barrier may lie between them.", "In ωB97M-V a doublet form of Hf(CH2Ph)Cl3⁻ with the neutral's bonds lies 0.14 eV higher at 0 K, and gives an affinity of 0.89 eV."]}, "breaking": {"a_threshold_is": "The least energy that an electron has to bring, for two parts at rest in their lowest forms. An ion can appear later than that, since no barrier or rate of breaking is calculated, and attachment happens only at the molecule's resonances, which aren't calculated either. A negative threshold means that the step gives out energy. To break a bond into neutrals or an ion pair, an electron usually has to excite the molecule first, which can take several eV more than the energy given. Only the breaks that are listed were calculated, and another, such as one within a ligand or the loss of H2 or HX, may need less.", "breaks": [{"parts": [{"species": "HfCl3", "name": "hafnium trichloride", "spins": {"HfCl3": "doublet", "HfCl3⁺": "singlet", "HfCl3⁻": "singlet"}, "in_ωB97M-V_eV": {"adiabatic ionisation energy": 7.78, "adiabatic electron affinity": 1.34}}, {"species": "CH2Ph", "name": "benzyl radical", "spins": {"CH2Ph": "doublet", "CH2Ph⁺": "singlet", "CH2Ph⁻": "singlet"}, "in_ωB97M-V_eV": {"adiabatic ionisation energy": 7.17, "adiabatic electron affinity": 0.87}}], "thresholds": [{"bond dissociation energy at 0 K": "Hf(CH2Ph)Cl3 → HfCl3 + CH2Ph", "eV": {"ωB97M-V": 3.05, "PBE0-D3(BJ)": 2.93, "r²SCAN-D4": 2.8, "B2GP-PLYP-D3(BJ)": 3.27}, "agreement": "They agree on its sign, and span 0.47 eV (15% of ωB97M-V's).", "of_which_eV": {"zero-point": -0.09, "spin–orbit": 0.05}}, {"dissociative ionisation": "e⁻ + Hf(CH2Ph)Cl3 → HfCl3⁺ + CH2Ph + 2 e⁻", "eV": {"ωB97M-V": 10.83, "PBE0-D3(BJ)": 10.68, "r²SCAN-D4": 10.57, "B2GP-PLYP-D3(BJ)": 11.03}, "agreement": "They agree on its sign, and span 0.46 eV (4% of ωB97M-V's).", "of_which_eV": {"zero-point": -0.07, "spin–orbit": 0.03}, "dissociation_energy_of_Hf(CH2Ph)Cl3⁺_into_these_in_ωB97M-V_eV": 3.23}, {"dissociative ionisation": "e⁻ + Hf(CH2Ph)Cl3 → HfCl3 + CH2Ph⁺ + 2 e⁻", "eV": {"ωB97M-V": 10.22, "PBE0-D3(BJ)": 10.2, "r²SCAN-D4": 10.15, "B2GP-PLYP-D3(BJ)": 10.27}, "agreement": "They agree on its sign, and span 0.12 eV (1% of ωB97M-V's).", "of_which_eV": {"zero-point": -0.02, "spin–orbit": 0.05}, "dissociation_energy_of_Hf(CH2Ph)Cl3⁺_into_these_in_ωB97M-V_eV": 2.61}, {"dissociative attachment": "e⁻ + Hf(CH2Ph)Cl3 → HfCl3⁻ + CH2Ph", "eV": {"ωB97M-V": 1.71, "PBE0-D3(BJ)": 1.73, "r²SCAN-D4": 1.69, "B2GP-PLYP-D3(BJ)": 1.94}, "agreement": "They agree on its sign, and span 0.25 eV (15% of ωB97M-V's).", "of_which_eV": {"zero-point": -0.1, "spin–orbit": 0.03}, "dissociation_energy_of_Hf(CH2Ph)Cl3⁻_into_these_in_ωB97M-V_eV": 2.74}, {"dissociative attachment": "e⁻ + Hf(CH2Ph)Cl3 → HfCl3 + CH2Ph⁻", "eV": {"ωB97M-V": 2.18, "PBE0-D3(BJ)": 2.11, "r²SCAN-D4": 2.01, "B2GP-PLYP-D3(BJ)": 2.3}, "agreement": "They agree on its sign, and span 0.29 eV (13% of ωB97M-V's).", "of_which_eV": {"zero-point": -0.15, "spin–orbit": 0.05}, "dissociation_energy_of_Hf(CH2Ph)Cl3⁻_into_these_in_ωB97M-V_eV": 3.2}, {"ion pair": "e⁻ + Hf(CH2Ph)Cl3 → HfCl3⁻ + CH2Ph⁺ + e⁻", "eV": {"ωB97M-V": 8.88, "PBE0-D3(BJ)": 9.0, "r²SCAN-D4": 9.05, "B2GP-PLYP-D3(BJ)": 8.94}, "agreement": "They agree on its sign, and span 0.17 eV (2% of ωB97M-V's).", "of_which_eV": {"zero-point": -0.03, "spin–orbit": 0.03}}]}, {"parts": [{"species": "Hf(CH2Ph)Cl2", "name": "(benzyl)dichlorohafnium", "spins": {"Hf(CH2Ph)Cl2": "doublet", "Hf(CH2Ph)Cl2⁺": "singlet", "Hf(CH2Ph)Cl2⁻": "singlet"}, "in_ωB97M-V_eV": {"adiabatic ionisation energy, to Hf(CH2Ph)Cl2⁺ (rearranged)": 5.6, "adiabatic electron affinity, to Hf(CH2Ph)Cl2⁻ (rearranged)": 1.77}, "notes": ["Hf(CH2Ph)Cl2 has 2 further Hf–C contacts at a bonding distance (2.36, 2.43 Å).", "Hf(CH2Ph)Cl2⁺ has 4 new Hf–C contacts at a bonding distance (2.51, 2.53, 2.62 Å).", "Hf(CH2Ph)Cl2⁻ has 2 new Hf–C contacts at a bonding distance (2.32, 2.35 Å)."]}, {"species": "Cl", "name": "chlorine atom", "spins": {"Cl": "doublet", "Cl⁺": "triplet", "Cl⁻": "singlet"}, "in_ωB97M-V_eV": {"adiabatic ionisation energy": 12.99, "adiabatic electron affinity": 3.59}}], "thresholds": [{"bond dissociation energy at 0 K": "Hf(CH2Ph)Cl3 → Hf(CH2Ph)Cl2 + Cl", "eV": {"ωB97M-V": 5.13, "PBE0-D3(BJ)": 5.0, "r²SCAN-D4": 5.03, "B2GP-PLYP-D3(BJ)": 5.15}, "agreement": "They agree on its sign, and span 0.15 eV (3% of ωB97M-V's).", "of_which_eV": {"zero-point": -0.06, "spin–orbit": -0.06}}, {"dissociative ionisation": "e⁻ + Hf(CH2Ph)Cl3 → Hf(CH2Ph)Cl2⁺ (rearranged) + Cl + 2 e⁻", "eV": {"ωB97M-V": 10.72, "PBE0-D3(BJ)": 10.71, "r²SCAN-D4": 10.8, "B2GP-PLYP-D3(BJ)": 10.7}, "agreement": "They agree on its sign, and span 0.10 eV (1% of ωB97M-V's).", "of_which_eV": {"zero-point": 0.0, "spin–orbit": -0.06}, "dissociation_energy_of_Hf(CH2Ph)Cl3⁺_into_these_in_ωB97M-V_eV": 3.12}, {"dissociative ionisation": "e⁻ + Hf(CH2Ph)Cl3 → Hf(CH2Ph)Cl2 + Cl⁺ + 2 e⁻", "eV": {"ωB97M-V": 18.11, "PBE0-D3(BJ)": 17.97, "r²SCAN-D4": 18.06, "B2GP-PLYP-D3(BJ)": 18.04}, "agreement": "They agree on its sign, and span 0.14 eV (1% of ωB97M-V's).", "of_which_eV": {"zero-point": -0.06, "spin–orbit": -0.03}, "dissociation_energy_of_Hf(CH2Ph)Cl3⁺_into_these_in_ωB97M-V_eV": 10.51}, {"dissociative attachment": "e⁻ + Hf(CH2Ph)Cl3 → Hf(CH2Ph)Cl2⁻ (rearranged) + Cl", "eV": {"ωB97M-V": 3.36, "PBE0-D3(BJ)": 3.4, "r²SCAN-D4": 3.53, "B2GP-PLYP-D3(BJ)": 3.42}, "agreement": "They agree on its sign, and span 0.17 eV (5% of ωB97M-V's).", "of_which_eV": {"zero-point": -0.12, "spin–orbit": -0.08}, "dissociation_energy_of_Hf(CH2Ph)Cl3⁻_into_these_in_ωB97M-V_eV": 4.38}, {"dissociative attachment": "e⁻ + Hf(CH2Ph)Cl3 → Hf(CH2Ph)Cl2 + Cl⁻", "eV": {"ωB97M-V": 1.54, "PBE0-D3(BJ)": 1.48, "r²SCAN-D4": 1.46, "B2GP-PLYP-D3(BJ)": 1.64}, "agreement": "They agree on its sign, and span 0.18 eV (12% of ωB97M-V's).", "of_which_eV": {"zero-point": -0.06, "spin–orbit": -0.02}, "dissociation_energy_of_Hf(CH2Ph)Cl3⁻_into_these_in_ωB97M-V_eV": 2.57}, {"ion pair": "e⁻ + Hf(CH2Ph)Cl3 → Hf(CH2Ph)Cl2⁺ (rearranged) + Cl⁻ + e⁻", "eV": {"ωB97M-V": 7.14, "PBE0-D3(BJ)": 7.19, "r²SCAN-D4": 7.23, "B2GP-PLYP-D3(BJ)": 7.19}, "agreement": "They agree on its sign, and span 0.09 eV (1% of ωB97M-V's).", "of_which_eV": {"zero-point": 0.0, "spin–orbit": -0.02}}]}], "notes": ["In ωB97M-V the lowest dissociative ionisation here is e⁻ + Hf(CH2Ph)Cl3 → HfCl3 + CH2Ph⁺ + 2 e⁻, at 10.22 eV. It's the lowest in the other methods too.", "In ωB97M-V the lowest dissociative attachment here is e⁻ + Hf(CH2Ph)Cl3 → Hf(CH2Ph)Cl2 + Cl⁻, at 1.54 eV. It's the lowest in the other methods too."]}, "structures": [{"species": "Hf(CH2Ph)Cl3", "spin": "singlet", "in_ωB97X-D3(BJ)": {"parts": [{"part": "Hf", "count": 1, "Hirshfeld_charge_e": 0.61}, {"part": "CH2Ph", "count": 1, "distances_Å": {"Hf–C": 2.222}, "Hirshfeld_charge_e": 0.0}, {"part": "Cl", "count": 2, "distances_Å": {"Hf–Cl": 2.331}, "Hirshfeld_charge_e": -0.19}, {"part": "Cl", "count": 1, "distances_Å": {"Hf–Cl": 2.359}, "Hirshfeld_charge_e": -0.23}], "angles_degrees": {"C–Hf–Cl": [101, 106, 125], "Cl–Hf–Cl": [104, 109, 111]}, "zero_point_energy_eV": 3.324, "atoms_Å": "Hf 0.000 0.000 0.000; C -1.162 -1.566 2.139; C -2.234 -1.103 2.914; C -3.512 -1.035 2.371; C -3.724 -1.441 1.047; C -2.666 -1.893 0.269; C -1.357 -1.983 0.801; C -0.185 -2.213 -0.076; H -0.163 -1.638 2.585; H -2.056 -0.792 3.946; H -4.347 -0.663 2.971; H -4.726 -1.384 0.614; H -2.836 -2.190 -0.770; H 0.665 -2.702 0.422; H -0.417 -2.681 -1.041; Cl 1.814 0.433 1.399; Cl 0.623 0.487 -2.190; Cl -1.774 1.489 0.451"}}, {"species": "Hf(CH2Ph)Cl3⁺", "spin": "doublet", "⟨S²⟩_in_ωB97M-V": 0.78, "starts_relaxed": {"by the learned potential": 24, "by DFT": 4}, "in_ωB97X-D3(BJ)": {"parts": [{"part": "Hf", "count": 1, "Hirshfeld_charge_e": 0.6, "Hirshfeld_spin": 0.03}, {"part": "CH2Ph", "count": 1, "distances_Å": {"Hf–C": 3.6}, "Hirshfeld_charge_e": 0.77, "Hirshfeld_spin": 0.94}, {"part": "Cl", "count": 3, "distances_Å": {"Hf–Cl": 2.303}, "Hirshfeld_charge_e": -0.13, "Hirshfeld_spin": 0.01}], "angles_degrees": {"C–Hf–Cl": [79, 85, 166], "Cl–Hf–Cl": [106]}, "zero_point_energy_eV": 3.326, "atoms_Å": "Hf 0.000 0.000 0.000; C 0.125 -1.526 2.176; C -0.458 -0.328 2.595; C -1.687 0.102 2.049; C -2.329 -0.697 1.083; C -1.754 -1.899 0.656; C -0.507 -2.357 1.191; C 0.119 -3.529 0.703; H 1.092 -1.829 2.583; H 0.061 0.300 3.324; H -2.124 1.053 2.359; H -3.267 -0.359 0.633; H -2.248 -2.488 -0.120; H 1.090 -3.844 1.094; H -0.360 -4.136 -0.068; Cl 2.274 -0.359 0.083; Cl -0.653 -0.655 -2.108; Cl -0.276 2.280 0.070"}}, {"species": "Hf(CH2Ph)Cl3⁻", "spin": "doublet", "⟨S²⟩_in_ωB97M-V": 0.77, "starts_relaxed": {"by the learned potential": 24, "by DFT": 3}, "in_ωB97X-D3(BJ)": {"parts": [{"part": "Hf", "count": 1, "Hirshfeld_charge_e": 0.52, "Hirshfeld_spin": 0.34}, {"part": "CH2Ph", "count": 1, "distances_Å": {"Hf–C": 2.273}, "Hirshfeld_charge_e": -0.59, "Hirshfeld_spin": 0.59}, {"part": "Cl", "count": 2, "distances_Å": {"Hf–Cl": 2.435}, "Hirshfeld_charge_e": -0.32, "Hirshfeld_spin": 0.02}, {"part": "Cl", "count": 1, "distances_Å": {"Hf–Cl": 2.401}, "Hirshfeld_charge_e": -0.27, "Hirshfeld_spin": 0.03}], "angles_degrees": {"C–Hf–Cl": [92, 114, 132], "Cl–Hf–Cl": [95, 103, 110]}, "zero_point_energy_eV": 3.231, "atoms_Å": "Hf 0.000 0.000 0.000; C -0.778 -1.510 1.676; C -1.769 -0.994 2.588; C -3.091 -0.911 2.230; C -3.527 -1.377 0.949; C -2.600 -1.884 0.050; C -1.225 -1.985 0.374; C -0.125 -2.196 -0.574; H 0.166 -1.897 2.086; H -1.445 -0.648 3.575; H -3.820 -0.481 2.925; H -4.579 -1.293 0.663; H -2.920 -2.187 -0.953; H 0.705 -2.821 -0.206; H -0.407 -2.441 -1.608; Cl 1.129 1.160 1.819; Cl 1.764 0.399 -1.622; Cl -1.810 1.348 -0.821"}}], "notes_on_the_results": {"doubts": ["In the reference determinant of B2GP-PLYP-D3(BJ), CH2Ph is a mixture of spins (⟨S²⟩ is 0.95, against 0.75 for a pure doublet), which makes B2GP-PLYP-D3(BJ) less sure."]}, "run_times": ["ωB97X-D3(BJ) relaxations of a neutral species, with its vibrations, and its single points in four functionals and with spin–orbit coupling, and its ions at that structure, its Hartree–Fock orbitals and its dipole in small fields, in PySCF, 2 runs (17 to 18 atoms): 1,618 to 1,683 s each on 16 vCPUs (AMD EPYC, Intel Xeon).", "search over the ions' shapes, conformers and spins, with the learned potential OrbMol-v2, 4 runs (4 to 18 atoms): 16 to 215 s each on 4 vCPUs (AMD EPYC).", "ωB97X-D3(BJ) relaxations of a cation, with its vibrations, and its single points in four functionals and with spin–orbit coupling, in PySCF, 2 runs (17 to 18 atoms): 1,125 to 2,295 s each on 16 vCPUs (AMD EPYC).", "ωB97X-D3(BJ) relaxations of an anion, with its vibrations, and its single points in four functionals and with spin–orbit coupling, in PySCF, 2 runs (17 to 18 atoms): 1,648 to 2,631 s each on 16 vCPUs (AMD EPYC).", "ωB97X-D3(BJ) relaxations of an anion, with its vibrations, and its single points in four functionals and with spin–orbit coupling, in PySCF, 2 runs (14 to 18 atoms): 333 to 1,311 s each on 8 vCPUs (AMD EPYC).", "ωB97X-D3(BJ) relaxations of a neutral species, with its vibrations, and its single points in four functionals and with spin–orbit coupling, and its ions at that structure, its Hartree–Fock orbitals and its dipole in small fields, in PySCF, 2 runs (1 to 4 atoms): 20 to 545 s each on 4 vCPUs (AMD EPYC).", "ωB97X-D3(BJ) relaxations of a cation, with its vibrations, and its single points in four functionals and with spin–orbit coupling, in PySCF, 2 runs (1 to 4 atoms): 14 to 374 s each on 4 vCPUs (AMD EPYC).", "ωB97X-D3(BJ) relaxations of an anion, with its vibrations, and its single points in four functionals and with spin–orbit coupling, in PySCF, 2 runs (1 to 4 atoms): 13 to 726 s each on 4 vCPUs (AMD EPYC).", "ωB97X-D3(BJ) relaxations of a neutral species, with its vibrations, and its single points in four functionals and with spin–orbit coupling, and its ions at that structure, its Hartree–Fock orbitals and its dipole in small fields, in PySCF (14 atoms): 493 s on 8 vCPUs (AMD EPYC).", "ωB97X-D3(BJ) relaxations of a cation, with its vibrations, and its single points in four functionals and with spin–orbit coupling, in PySCF (14 atoms): 276 s on 8 vCPUs (AMD EPYC).", "search over shapes, conformers and spins, with the learned potential OrbMol-v2 (17 atoms): 81 s on 4 vCPUs (AMD EPYC)."]}